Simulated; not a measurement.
{"formula": "Mo5Si3", "space_group": "I4/mcm", "property": "relaxed structure and ground state", "method": {"name": "B3LYP", "program": "dft", "in_general": "The crystal is relaxed with density functional theory in a plane-wave PAW code, using B3LYP, a hybrid functional that was fitted to molecules, with a fifth of exact exchange, with spin. DFT starts from a learned potential's guess (PET-MAD or PET-OMat) where that lies near the starting structure, and from the starting structure too where the guess goes far. A few collinear magnetic orders are tried wherever a moment survives, and the relaxation keeps the starting symmetry unless such an order lowers it. All this is at 0 K, for perfectly ordered crystals, without zero-point energy, spin–orbit coupling, a Hubbard U or long-range dispersion forces. Here r²SCAN relaxes each crystal first and searches its magnetic orders. B3LYP then relaxes it again on a coarser k-mesh, and its energy is corrected to the usual mesh by the change that r²SCAN shows between the two. In HSE06, where we tested it, that leaves an error of about 2 meV per atom in an insulator, and up to 20 in a metal. Where both functionals give a crystal no moments and a gap of over 0.15 eV, and r²SCAN shows that the coarser mesh displaces its structure, that is corrected in the same way."}, "notes": ["B3LYP began from r²SCAN's result, and ran on a coarser k-mesh. Its energy is corrected to the usual mesh by the change that r²SCAN shows between the two, which in a metal leaves it uncertain by 5 to 20 meV per atom."], "values": {"volume_Å3_per_atom": 14.53, "density_g_per_cm3": 8.06, "formation_energy_eV_per_atom": -0.215, "band_gap_eV": 0.0, "magnetic_order": "none"}, "structure": {"cell": {"a": 9.704, "c": 4.938}, "sites": [["Mo", "4b", 0, 0.5, 0.25], ["Mo", "16k", 0.0778, 0.2252, 0], ["Si", "4a", 0, 0, 0.25], ["Si", "8h", 0.1666, 0.6666, 0]], "relaxed_in": "B3LYP", "starting_structure": "a measured one from the Crystallography Open Database", "before_relaxation": {"space_group": "I4/mcm", "cell": {"a": 9.62, "c": 4.9}, "sites": [["Mo", "4b", 0, 0.5, 0.25], ["Mo", "16k", 0.074, 0.223, 0], ["Si", "4a", 0, 0, 0.25], ["Si", "8h", 0.17, 0.67, 0]]}}, "measured": ["Measured at an unlisted temperature: a = 9.620 Å and c = 4.900 Å (Acta Chemica Scandinavica 9, 1107, 1955; COD 1537674). The relaxed volume is 2.5% larger. In the measured cell, the relaxed fractional coordinates put every atom within 0.05 Å of its measured place."], "notes_on_the_results": {"notes": ["Relaxed Mo₅Si₃: space group I4/mcm, 16 atoms in the primitive cell, 14.53 Å³ per atom, 8.06 g/cm³", "Neighbours: Mo1 has 10 Mo (2 at 2.47 and 8 at 3.03 Å) and 4 Si at 2.60 Å. Mo2 has 6 Si at 2.54 to 2.82 Å and 9 Mo at 2.70 to 3.27 Å. Si1 has 2 Si at 2.47 Å and 8 Mo at 2.62 Å. Si2 has 10 Mo at 2.54 to 2.82 Å.", "Formation energy: −0.215 eV per atom, from bcc Mo (space group Im-3m) and Si (space group Fd-3m).", "Magnetism: no moments. No lower state with moments came from a search in r²SCAN, or from a start with high spins in B3LYP.", "r²SCAN had relaxed the crystal to 14.22 Å³ per atom.", "Band gap (B3LYP): none, so it is a metal."]}, "run_times": {"this_calculation": ["The learned potential PET-MAD, first guess at the structure, which DFT may not use (16 atoms): 11 s on 4 vCPUs (AMD EPYC).", "r²SCAN single point, 10 runs: from 7 s (16 atoms, 160 k-points, light settings) to 32 s (32 atoms, 80 k-points, spin-polarised, light settings) on 4 vCPUs, summing to 2.9 min.", "r²SCAN single point, 3 runs (spin-polarised, light settings): from 5 s (16 atoms, 160 k-points) to 11 s (32 atoms, 80 k-points) on 16 vCPUs (AMD EPYC), summing to 24 s.", "r²SCAN relaxation, 2 runs (16 atoms): 15 s (160 k-points, 5 steps) and 19 s (375 k-points, 4 steps) on 4 vCPUs (AMD EPYC 9R45).", "B3LYP single point, 3 runs (16 atoms, 81 k-points): from 68 s to 5.2 min (spin-polarised) on 16 vCPUs (AMD EPYC), summing to 9.4 min.", "B3LYP relaxation (16 atoms, 81 k-points, 5 steps): 6.1 min on 16 vCPUs (AMD EPYC).", "Together these used 4.5 vCPU-hours."]}}